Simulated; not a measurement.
{"series": "Li through monolayer h-BN with a single B vacancy, under biaxial tension", "what_changes": "the strain", "about": "These values are gathered from the members' own records, and the series may have further members that aren't given here. A pair of members is compared in the methods that have both. The methods disagree on it if two put it in opposite orders, each by more than any stated margin, and it's otherwise too close to tell if one is within that margin. Signs are counted likewise. A percentage is null where the mean size is within the margin. Agreement between methods doesn't show that they're right.", "quantities": [{"quantity": "the barrier for one neutral atom to pass through, from where it lands on the upper face (0 where it falls into the opening; a low one can hide a deep trap, as it leaves out the energy to get away), in eV", "methods_and_checks": ["Plane-wave PAW DFT in our DFT code, on a neutral, free-standing sheet. r²SCAN+rVV10 (in TaS₂ and NbS₂, rev-vdW-DF2) relaxed the minima and paths, which the learned potential PET-MAD-S 1.6 proposed, and the other functionals are single points at its structures. The barriers are unchecked, as we found no measured one for a metal's passage through a known opening. Against related measurements, mostly on supported sheets or bulk crystals, r²SCAN+rVV10 missed two of our marks. Taking a top under the free atom's energy plus 0.3 eV as passable, it gave 4 of 5 reported outcomes (3 of them inferred with DFT's help), but not the only one that was blocked, Au at bilayer silica. For K on graphene it gave a binding 46% (0.46 eV) stronger, and a height just over 7% lower, than those on graphite, against marks of 25% and 7%. It met our marks on 6 bond lengths in graphene's holes (1.2% off on average; 4 are EXAFS fits of N-doped carbon powders) and on adatoms' sites and magnetism (5 of 6 right, but not Co's site). The search can miss a lower path or minimum. A second one, with other random starts and twice the effort, moved 5 of 58 random cases' barriers by over 0.1 eV: one down by 0.4 eV (53%), and four up by 8 to 14%. Another learned potential led DFT to a barrier over 0.1 eV lower in 2 of 27 (by 4 to 5%), and to such a deeper minimum in 1 of 28 (by 7% of its binding). Cells about twice as large moved 10 barriers by 0.05 eV on average (1.5% of their mean, but 45% of the smallest), and their binding energies by up to 7%, though the cases that depend most on the k-mesh weren't among them. In 4 cases VASP, on the same structures, differed by up to 0.02 eV in the barrier (at most 8%) and up to 0.13 eV in the binding energy (29% of that one)."], "members": [{"member": "0%", "note": "In r²SCAN+rVV10 the opening holds the atom 5.0 eV more tightly than the perfect sheet does, so getting away costs more than passing.", "r²SCAN+rVV10": 1.63, "HSE06+rVV10": 1.7, "rev-vdW-DF2": 1.51, "RPBE": 1.45}, {"member": "2%", "note": "In r²SCAN+rVV10 the opening holds the atom 4.9 eV more tightly than the perfect sheet does, so getting away costs more than passing.", "r²SCAN+rVV10": 1.36, "HSE06+rVV10": 1.38, "rev-vdW-DF2": 1.33, "RPBE": 1.37}, {"member": "4%", "note": "In r²SCAN+rVV10 the opening holds the atom 4.8 eV more tightly than the perfect sheet does, so getting away costs more than passing.", "r²SCAN+rVV10": 0.92, "HSE06+rVV10": 0.93, "rev-vdW-DF2": 0.93, "RPBE": 0.99}, {"member": "6%", "note": "In r²SCAN+rVV10 the opening holds the atom 4.7 eV more tightly than the perfect sheet does, so getting away costs more than passing.", "r²SCAN+rVV10": 0.58, "HSE06+rVV10": 0.56, "rev-vdW-DF2": 0.61, "RPBE": 0.66}], "agreement": {"margin": 0.1, "all methods": {"on_each_member's_sign": {"agree": 4, "disagree": 0}, "on_each_pair's_order": {"agree": 5, "disagree": 0, "too_close_to_tell": 1}}, "HSE06+rVV10 against r²SCAN+rVV10": {"on_each_member's_sign": {"agree": 4, "disagree": 0}, "on_each_pair's_order": {"agree": 6, "disagree": 0}, "mean_difference": 0.02, "mean_absolute_difference_as_percent_of_the_mean_size": 2.7, "mean_absolute_difference_in_changes_between_members_as_percent_of_their_mean_size": 7.8}, "rev-vdW-DF2 against r²SCAN+rVV10": {"on_each_member's_sign": {"agree": 4, "disagree": 0}, "on_each_pair's_order": {"agree": 6, "disagree": 0}, "mean_difference": -0.0275, "mean_absolute_difference_as_percent_of_the_mean_size": 4.2, "mean_absolute_difference_in_changes_between_members_as_percent_of_their_mean_size": 13.6}, "RPBE against r²SCAN+rVV10": {"on_each_member's_sign": {"agree": 4, "disagree": 0}, "on_each_pair's_order": {"agree": 5, "disagree": 0, "too_close_to_tell": 1}, "mean_difference": -0.005, "mean_absolute_difference_as_percent_of_the_mean_size": 7.6, "mean_absolute_difference_in_changes_between_members_as_percent_of_their_mean_size": 23.4}}}, {"quantity": "the atom's binding energy in the deepest minimum that was found at the opening with the sheet's atoms in their places, from the free atom (positive where it binds), in eV", "methods_and_checks": ["Plane-wave PAW DFT in our DFT code, on a neutral, free-standing sheet. r²SCAN+rVV10 (in TaS₂ and NbS₂, rev-vdW-DF2) relaxed the minima and paths, which the learned potential PET-MAD-S 1.6 proposed, and the other functionals are single points at its structures. The barriers are unchecked, as we found no measured one for a metal's passage through a known opening. Against related measurements, mostly on supported sheets or bulk crystals, r²SCAN+rVV10 missed two of our marks. Taking a top under the free atom's energy plus 0.3 eV as passable, it gave 4 of 5 reported outcomes (3 of them inferred with DFT's help), but not the only one that was blocked, Au at bilayer silica. For K on graphene it gave a binding 46% (0.46 eV) stronger, and a height just over 7% lower, than those on graphite, against marks of 25% and 7%. It met our marks on 6 bond lengths in graphene's holes (1.2% off on average; 4 are EXAFS fits of N-doped carbon powders) and on adatoms' sites and magnetism (5 of 6 right, but not Co's site). The search can miss a lower path or minimum. A second one, with other random starts and twice the effort, moved 5 of 58 random cases' barriers by over 0.1 eV: one down by 0.4 eV (53%), and four up by 8 to 14%. Another learned potential led DFT to a barrier over 0.1 eV lower in 2 of 27 (by 4 to 5%), and to such a deeper minimum in 1 of 28 (by 7% of its binding). Cells about twice as large moved 10 barriers by 0.05 eV on average (1.5% of their mean, but 45% of the smallest), and their binding energies by up to 7%, though the cases that depend most on the k-mesh weren't among them. In 4 cases VASP, on the same structures, differed by up to 0.02 eV in the barrier (at most 8%) and up to 0.13 eV in the binding energy (29% of that one)."], "members": [{"member": "0%", "r²SCAN+rVV10": 5.16, "HSE06+rVV10": 5.15, "rev-vdW-DF2": 5.23, "RPBE": 4.93}, {"member": "2%", "r²SCAN+rVV10": 5.04, "HSE06+rVV10": 4.99, "rev-vdW-DF2": 5.21, "RPBE": 4.87}, {"member": "4%", "r²SCAN+rVV10": 4.94, "HSE06+rVV10": 4.84, "rev-vdW-DF2": 5.18, "RPBE": 4.81}, {"member": "6%", "r²SCAN+rVV10": 4.83, "HSE06+rVV10": 4.68, "rev-vdW-DF2": 5.13, "RPBE": 4.75}], "agreement": {"margin": 0.1, "all methods": {"on_each_member's_sign": {"agree": 4, "disagree": 0}, "on_each_pair's_order": {"agree": 0, "disagree": 0, "too_close_to_tell": 6}}, "HSE06+rVV10 against r²SCAN+rVV10": {"on_each_member's_sign": {"agree": 4, "disagree": 0}, "on_each_pair's_order": {"agree": 5, "disagree": 0, "too_close_to_tell": 1}, "mean_difference": -0.0775, "mean_absolute_difference_as_percent_of_the_mean_size": 1.6, "mean_absolute_difference_in_changes_between_members_as_percent_of_their_mean_size": 43.1}, "rev-vdW-DF2 against r²SCAN+rVV10": {"on_each_member's_sign": {"agree": 4, "disagree": 0}, "on_each_pair's_order": {"agree": 0, "disagree": 0, "too_close_to_tell": 6}, "mean_difference": 0.195, "mean_absolute_difference_as_percent_of_the_mean_size": 3.9, "mean_absolute_difference_in_changes_between_members_as_percent_of_their_mean_size": 69.7}, "RPBE against r²SCAN+rVV10": {"on_each_member's_sign": {"agree": 4, "disagree": 0}, "on_each_pair's_order": {"agree": 3, "disagree": 0, "too_close_to_tell": 3}, "mean_difference": -0.153, "mean_absolute_difference_as_percent_of_the_mean_size": 3.1, "mean_absolute_difference_in_changes_between_members_as_percent_of_their_mean_size": 45.0}}}]}